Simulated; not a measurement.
{"formula": "BaI2·2H2O", "space_group": "C2/c", "property": "quasiparticle band gap", "method": {"name": "G₀W₀ from r²SCAN, without phonons or spin–orbit coupling, but for the values that name the coupling", "program": "dft", "known_error": "In our tests on 25 oxides such as SnO₂, CaO and LaAlO₃, G₀W₀ from r²SCAN missed 12 measured band gaps by 0.4 eV on average, either way, and lay 0.3 above 13 edges of absorption."}, "notes": ["For the gap with spin–orbit coupling, each band edge is moved as the coupling moves it in r²SCAN.", "Excitons absorb light below this gap: by some tens of meV in a covalent semiconductor, by up to several tenths of an eV in an oxide, and by 1 to 4 eV where molecular ions or separate groups, such as NO₂⁻ or VO₄³⁻, hold them.", "The DFT code gives the quasiparticle levels, and our own scripts extrapolate them in plane waves and k-points and interpolate them onto a denser mesh of k-points.", "Coordinates of k are in the reciprocal axes of the conventional cell."], "caution": "Some of these results are doubtful; see the notes after them.", "values": {"band_gap_eV": 6.03, "gap_type": "direct, or nearly so", "valence_top_at": "Γ", "conduction_bottom_at": "Γ", "least_direct_gap_eV": 6.03, "numerical_error_eV": 0.07, "quasiparticle_weight_at_valence_top": 0.81, "quasiparticle_weight_at_conduction_bottom": 0.85, "gap_between_the_same_states_in_r²SCAN_eV": 4.46, "gap_between_the_same_states_with_bare_exchange_eV": 10.9, "band_gap_with_spin_orbit_eV": 5.79, "least_direct_gap_with_spin_orbit_eV": 5.79}, "structure": {"cell": {"a": 11.163, "b": 7.622, "c": 8.667, "beta": 112.94}, "sites": [["Ba", "4e", 0, 0.0969, 0.25], ["O", "8f", 0.0061, 0.2178, 0.9424], ["H", "8f", 0.0684, 0.2913, 0.6219], ["H", "8f", 0.0811, 0.2908, 0.9543], ["I", "8f", 0.2107, 0.4804, 0.3494]], "relaxed_in": "r²SCAN", "starting_structure": "a calculated one from the Materials Project"}, "ground_state": {"method": "r²SCAN", "program": "dft", "energy_above_hull_meV_per_atom": 0, "band_gap_eV": 4.45, "band_gap_with_spin_orbit_eV": 4.22, "magnetic_order": "none"}, "notes_on_the_results": {"notes": ["Other k-points, in another valley or along a flat band, lie so near an edge in energy that whether the gap is direct is too close to tell. Taken at face value, the valence band is about as high at the zone-boundary point k = (1, 0, 0) as at Γ.", "In r²SCAN the valence-band top is at a point near k = (0.67, 0, 0), where G₀W₀'s band is too near its own top to tell which is higher.", "On 18 k-points, with the screening and the empty bands cut off at 100 eV, G₀W₀'s gap is an unconverged 6.00 eV. Extrapolating the mesh, from 8 and 18 points, changes that by +0.01 eV. Extrapolating the basis, by runs with harder PAW files and cutoffs of up to 260 eV on a coarser mesh, and by a remainder that is fitted to higher cutoffs in small cells, changes it by +0.03 eV. An edge lies between the mesh's points, where the correction is interpolated. The numerical error is about ±0.07 eV, mostly from the basis."]}, "run_times": {"this_property": ["G₀W₀@r²SCAN quasiparticle energies with their ground state, 4 runs (18 atoms): from 20 s (2 k-points, 831 bands, 100 eV screening cutoff) to 83 s (2 k-points, 1,694 bands, 165 eV screening cutoff) on 4 vCPUs (Intel Xeon), summing to 3.4 min.", "G₀W₀@r²SCAN quasiparticle energies with their ground state, 2 runs (18 atoms): 37 s (18 k-points, 831 bands, 100 eV screening cutoff) and 74 s (2 k-points, 3,292 bands, 260 eV screening cutoff) on 16 vCPUs (Intel Xeon).", "r²SCAN single point with band energies, 2 runs (18 atoms, 30 k-points): 12 s (bands at 6 k-points) and 13 s (bands at 1 k-point) on 4 vCPUs (Intel Xeon).", "r²SCAN+SOC single point with band energies (18 atoms, 30 k-points, with a search for the band edges over many further k-points): 25 s on 16 vCPUs (Intel Xeon).", "Together these used 52 vCPU-minutes."]}}